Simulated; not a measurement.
{"formula": "Ba3Sr3Zn4", "space_group": "Amm2", "property": "orbital make-up of the electronic states", "method": {"name": "r²SCAN, with Löwdin's projections of the states", "program": "our DFT code", "known_error": "In our tests on 61 crystals, our DFT code and VASP agreed within 0.05 eV on a centre and 1 point on a share nine times in ten, but another choice of orbitals often changes a share by 10 to 60% of itself, and typically moves a centre by 0.1 eV, or by 0.3 for an early metal's d and 0.7 for a metal's p."}, "notes": ["Our DFT code projects the states on free atoms' orbitals, made orthogonal by Löwdin's method, and our own script averages over energy, so counts and shares are approximate.", "The remaining notes are on the crystal's structure and ground state.", "r²SCAN can give a metal moments that are too large, or that the real one lacks, and can choose the wrong order."], "caution": "The crystal's structure or ground state is in some doubt; see the notes after the results.", "structure": {"cell": {"a": 5.341, "b": 11.824, "c": 11.99}, "sites": [["Ba", "2a", 0, 0, 0], ["Ba", "4d", 0, 0.173, 0.33], ["Sr", "2a", 0, 0, 0.6573], ["Sr", "4e", 0.5, 0.2473, 0.5806], ["Zn", "2b", 0.5, 0, 0.2243], ["Zn", "2b", 0.5, 0, 0.4399], ["Zn", "4e", 0.5, 0.1058, 0.8249]], "relaxed_in": "r²SCAN", "starting_structure": "a calculated one from the Alexandria database"}, "values": {"filled_shells": null, "shares_at_the_fermi_level_percent": null}, "ground_state": {"method": "r²SCAN", "program": "our DFT code", "energy_above_hull_meV_per_atom": 58, "magnetic_order": "ferromagnetic", "kind_of_order_is_decided_in_this_method": false}, "notes_on_the_results": {"notes": ["A run for this analysis departs from the ground state's: a moment differs by 0.87 μB. So one of the two isn't converged, or they are in different states. For that reason its figures, which follow, don't count as the crystal's values. Filled states per atom, of the shells that this analysis covers, with their centre, and in brackets their mean energies around the 10% and the 90% mark: Ba 5p, 6.0 electrons at −14.30 eV (−14.48 to −14.15); Zn 3d, 10.0 electrons at −7.27 eV (−7.54 to −7.06). Energies are from the Fermi level, and states are counted down to −17 eV. A shell may have gaps between its marks, and a little weight in a distant band can pull either one far out.", "A run for this analysis departs from the ground state's: a moment differs by 0.87 μB. So one of the two isn't converged, or they are in different states. For that reason its figures, which follow, don't count as the crystal's values. States at the Fermi level, per eV and per atom of each element: Ba 5d 1.061, Sr 4d 0.776 and Zn 3d 0.005. So the states there are 39% Ba 5d, 29% Sr 4d and 32% in other orbitals. The d shells of Ba and Sr are wide enough to take in part of their neighbours' states, so their shares can be too high. All the states, of both spins, per eV and atom: 0.811 at the Fermi level. Below it they average 0.991 over 0.3 eV and 0.659 over 1.5 eV, and above it 1.086 and 1.038. Within 1.5 eV of the Fermi level, and averaged over about 0.1 eV, that density is highest (1.43) at +0.40 eV, and stays above half of that from −0.42 to +1.03 eV. It is lowest (0.30) at −1.25 eV.", "The remaining notes are on the crystal's structure and ground state.", "The magnetic order is undecided, since a rougher run with opposed spins, which are slight within the atomic spheres, ended near or below parallel spins and wasn't followed up.", "A distortion to a lower symmetry strains the crystal by up to 0.2% and shifts atoms by up to 0.02 Å, which is averaged out in the structure that is given."]}, "run_times": {"this_property": ["Our DFT code, r²SCAN single point with density of states, 6 runs (10 atoms, 768-point k-mesh for the density of states, spin-polarised): from 4.3 min (175 k-points) to 10 min (490 k-points) on 16 vCPUs, summing to 45 min.", "Our DFT code, r²SCAN single point with density of states, 2 runs (10 atoms, 490 k-points, 768-point k-mesh for the density of states, spin-polarised): 8.8 to 8.9 min each on 32 vCPUs (AMD EPYC).", "Together these used 21 vCPU-hours.", "Of these, the runs added for the analysis of the shells (methods run: r²SCAN) used 11 vCPU-hours.", "Of these, the runs added for the analysis of the Fermi level (methods run: r²SCAN) used 10 vCPU-hours.", "A calculation may also rest on runs that weren't added for it."]}}